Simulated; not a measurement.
{"fragment": "CH3CCH", "formula": "C3H4", "face": "IrSi(011)", "about": "Part of a network of reactions for the thermal atomic layer deposition of IrSi on itself. The slab was cut from the crystal at rev-vdW-DF2's lattice (a = 5.556, b = 3.295, c = 6.265 Å), and is 7.4 Å thick, with its lowest 50% of atoms held and Si outermost. In rev-vdW-DF2 it had the lowest surface energy, by only 1 to 3%, of 38 endings of 9 low-index faces that aren't polar, each in its smallest cell, at chemical potentials midway between those of the film's equilibria with its two neighbouring solids. In rev-vdW-DF2's tests of this slab with Cl, CO and an adatom, a finer k-mesh than the energies' moved an energy of adsorption by up to 0.03 eV (1.6%), and more held layers by 0.07 eV (4.1%), where the percentages are of those energies' mean size.", "method": "Plane-wave PAW DFT. rev-vdW-DF2 made the structures and vibrations, from starts that learned potentials proposed, and r²SCAN+rVV10, optB88-vdW and RPBE are single points on those structures. optB88-vdW is close kin to rev-vdW-DF2, so their agreement shows little, and RPBE has no dispersion, so it binds large fragments too weakly. A star marks what is adsorbed. Each fragment is alone in its cell on a clean face, where a film that grows is crowded and rough. Energies are electronic, with no zero-point energy unless they say so. The slab is Ir48Si48, with its lowest 48 atoms held, in a cell of 1.57 nm² by 25 Å, with a dipole correction. Its k-mesh is 2×2 shifted for structures and 2×2 shifted for energies, which are extrapolated from a Gaussian smearing of 0.2 eV. Each energy had a search for lower electronic states. rev-vdW-DF2's also tested for a magnet, and the other methods have spin only where it found one. Free molecules and solids were relaxed in rev-vdW-DF2 too, in cells and meshes of their own, and each method has one cutoff for them and the slab. Atoms count as bonded within 1.22 times the sum of their covalent radii plus 0.1 Å, and hollows of different stacking aren't told apart. Wavenumbers are with the slab held still, so by the reduced mass the stretch of a bond to one of its atoms is too low, by up to about half where that atom is much the lighter.", "search": "The learned potential PET-MAD relaxed 112 starts, which were made by docking it at random sites. It then tried 64 changes to the lowest. Another learned potential relaxed 144 more starts. DFT relaxed 5 of the proposed structures.", "known_errors": ["Against 9 binding energies of H, O and small molecules on Ru, Rh and Ir, derived from measurements, the mean absolute error was 0.33 eV (29% of the mean size) in rev-vdW-DF2, 0.49 (43%) in r²SCAN+rVV10, 0.33 (29%) in optB88-vdW and 0.29 (25%) in RPBE. In rev-vdW-DF2, all of them were too strong. RPBE's error is mostly that of NH₃ and two alkanes, which it binds too weakly or not at all. In rev-vdW-DF2, 7 differences between them of over 0.2 eV (0.61 on average) were 25% off, and 100% had the right sign. So rev-vdW-DF2 missed our pass mark (0.2 eV and 25%, with differences under 50% off and 85% right in sign). Trends between faces are barely tested. No measured case had a halogen, a precursor or a large ligand, or was on Mo or a compound.", "A random 75 early fragments were searched again, about three times as hard and from another seed. In rev-vdW-DF2 that found a state over 0.1 eV lower (3% of a mean formation energy) in 6 of them, by at most 0.8 eV. The larger ones among them had had about 50 to 65 starts on PET-MAD, where later ones have 112."], "adsorption_energy_eV": {"reaction": "CH3CCH(g) → CH3CCH*", "rev-vdW-DF2": -2.16, "r²SCAN+rVV10": -2.55, "optB88-vdW": -1.98, "RPBE": -1.3, "range": "1.25 eV, 63% of their mean size (0.57 eV without RPBE)", "signs": "agree"}, "formation_energy_eV": {"reaction": "3 CH4(g) → CH3CCH* + 4 H2(g)", "rev-vdW-DF2": 2.68, "r²SCAN+rVV10": 2.76, "optB88-vdW": 2.79, "RPBE": 3.66, "range": "0.98 eV, 33% of their mean size (0.11 eV without RPBE)", "signs": "agree"}, "desorption": {"about": "Whole, by detailed balance with an ideal gas, assuming that every collision sticks with no barrier, on 15 sites a nm². It may react sooner. The adsorbate's atoms vibrate harmonically on a rigid slab, with imaginary modes and those under 50 cm⁻¹ raised to that, which understates the entropy of what is loosely bound.", "°C": [200, 300, 400], "rev-vdW-DF2_zero_point_change_on_adsorbing_eV": 0.09, "free_energy_of_adsorption_at_10_Pa_eV": {"rev-vdW-DF2": [-0.78, -0.51, -0.24], "r²SCAN+rVV10": [-1.18, -0.9, -0.63], "optB88-vdW": [-0.61, -0.33, -0.06], "RPBE": [0.07, 0.34, 0.62]}, "log10_rate_constant_per_s": {"rev-vdW-DF2": [-4.3, -0.4, 2.3], "r²SCAN+rVV10": [-8.4, -3.9, -0.7], "optB88-vdW": [-2.4, 1.1, 3.6], "RPBE": [4.8, 7.1, 8.7], "range": [13.2, 11.0, 9.4], "range_without_RPBE": [6.0, 5.0, 4.3]}}, "in_rev-vdW-DF2": {"bonded": "C to 1 Ir and 1 Si (×2)", "bonds_to_the_slab_Å": {"C1–Si(s)": [1.88], "C1–Ir(s)": [2.25], "C3–Si(s)": [1.9], "C3–Ir(s)": [2.39]}, "own_bonds_Å": {"C1–H2": 1.1, "C1–C3": 1.42, "C3–C4": 1.51, "C4–H5": 1.1, "C4–H6": 1.1, "C4–H7": 1.1}, "bader_charge_e": -1.3, "bader_charges_e": {"C1": -0.76, "H2": 0.05, "C3": -0.66, "C4": 0.03, "H5": 0.02, "H6": 0.01, "H7": 0.01}, "work_function_eV": {"clean": 4.95, "with_it": 4.74}, "d_band_centre_of_the_bonded_atoms_when_clean_eV": -2.14, "largest_move_of_a_slab_atom_Å": 0.29, "wavenumbers_cm-1": "102 158 200 296 328 448 457 673 867 955 984 1038 1187 1279 1343 1413 1426 2912 2968 2994 3016", "poses_and_their_eV_above_it_on_the_structures_mesh": [["C to 1 Ir and 1 Si (×2)", 0.0], ["C to 1 Ir and 1 Si (×2)", 0.02], ["C to 1 Ir and 1 Si (×2)", 0.14], ["C to 1 Ir and 1 Si (×2)", 0.17], ["C to 1 Ir and 1 Si; C to 1 Si", 0.29]], "structure_Å": "C1 0.00 0.00 1.28; H2 0.94 -0.19 1.81; C3 -1.04 -0.95 1.47; C4 -0.84 -2.06 2.46; H5 -0.97 -1.66 3.48; H6 -1.56 -2.88 2.32; H7 0.18 -2.48 2.40; Ir(s) -0.19 -0.91 -0.77; Si(s) -0.09 1.48 0.12; Si(s) -2.45 -0.93 0.21"}, "run_times": ["a search for a fragment's poses with the learned potential PET-MAD (103 atoms): 500 s on 16 vCPUs (AMD EPYC).", "relaxations with a learned potential, and not DFT (103 atoms): 18 s on one shared H100.", "rev-vdW-DF2 relaxation of a slab, 6 runs (96 to 103 atoms): 55 to 177 s each on 16 vCPUs (AMD EPYC, Intel Xeon).", "rev-vdW-DF2 single point on a slab, with a search for lower electronic states, 3 runs (96 to 103 atoms): 29 to 266 s each on 16 vCPUs (AMD EPYC).", "r²SCAN+rVV10 single point on a slab, with a search for lower electronic states, 2 runs (96 to 103 atoms): 116 to 531 s each on 16 vCPUs (AMD EPYC, Intel Xeon).", "optB88-vdW single point on a slab, with a search for lower electronic states, 2 runs (96 to 103 atoms): 31 to 160 s each on 16 vCPUs (AMD EPYC, Intel Xeon).", "RPBE single point on a slab, with a search for lower electronic states, 2 runs (96 to 103 atoms): 21 to 54 s each on 16 vCPUs (AMD EPYC, Intel Xeon).", "rev-vdW-DF2 force constants of an adsorbate by finite differences in the DFT code, 2 runs (103 atoms): 805 to 1,163 s each on 16 vCPUs (AMD EPYC)."]}